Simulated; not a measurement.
{"formula": "Li2EuSiO4", "space_group": "I-42m", "property": "magnetic ground state among collinear orders", "method": {"name": "r²SCAN", "program": "dft", "known_error": "On compounds whose moments are Eu's in our tests, it told rightly whether a magnet has a net moment or is an antiferromagnet in 40 of 65, gave a net moment to 25 of the 51 antiferromagnets, and gave moments to all 6 that have no magnetic order. Its competing phases and elements may have used any of our builds. Put on one zero, their energies agreed within 0.13 meV per atom in nine of ten, but about one magnetic run in fifty ended in another state."}, "notes": ["The moments are spins alone, and a site's is that within a sphere whose radius is about 0.4 of its atom's shortest bond.", "r²SCAN can make the volume of a compound of divalent Eu 5% too small.", "r²SCAN puts europium's filled 4f states too high, so the real gap may be much wider than r²SCAN's."], "caution": "Some of these results are doubtful; see the notes after them.", "values": {"magnetic_order": "ferromagnetic", "kind_of_order_is_decided_in_this_method": true, "net_moment_μB_per_formula_unit": 7.0, "magnetisation_T": 0.92, "site_moments_μB": {"Eu": 6.74}, "list_of_orders": [{"order": "parallel spins", "energy_meV_per_magnetic_atom": 0}, {"order": "spins opposed in half of the Eu–Eu pairs at 4.94 Å, half at 5.15 Å and none at 6.67 Å", "energy_meV_per_magnetic_atom": 1.5}, {"order": "spins opposed in half of the Eu–Eu pairs at 4.94 Å, half at 5.15 Å and all at 6.67 Å", "energy_meV_per_magnetic_atom": 1.6}, {"order": "spins opposed in half of the Eu–Eu pairs at 4.94 Å, none at 5.15 Å and all at 6.67 Å", "energy_meV_per_magnetic_atom": 1.6}, {"order": "spins opposed in all of the Eu–Eu pairs at 4.94 Å, none at 5.15 Å and none at 6.67 Å", "energy_meV_per_magnetic_atom": 3.2}]}, "structure": {"cell": {"a": 5.148, "c": 6.671}, "sites": [["Li", "4d", 0, 0.5, 0.25], ["Eu", "2a", 0, 0, 0], ["Si", "2b", 0, 0, 0.5], ["O", "8i", 0.1837, 0.1837, 0.3569]], "relaxed_in": "r²SCAN", "starting_structure": "a calculated one from the Open Quantum Materials Database"}, "ground_state": {"method": "r²SCAN", "program": "dft", "energy_above_hull_meV_per_atom": 5}, "notes_on_the_results": {"notes": ["By their coarse meshes of k-points, the list's energies can be several meV off.", "The crystal lies 5 meV per atom above another structure of this formula, one from the Materials Project in space group P3_121.", "The pairs that O bridges at over 140° are Eu–O–Eu at 4.94 Å (142°).", "This is the lowest state found from seven collinear starts. The list's distances and energies, per Eu, are from rougher runs with fewer k-points, on the structure relaxed from parallel spins. With the full k-points, and relaxed only where that promised a gain, the best other state (spins opposed in half of the pairs at 4.94 Å, half at 5.15 Å and all at 6.67 Å) lies 1.6 meV per Eu higher. The list leaves out further states, from +1.7 up."]}}